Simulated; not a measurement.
{"formula": "In8Sn2Bi", "space_group": "C2/m", "property": "optical response and colour of a metal", "method": {"name": "r²SCAN", "program": "dft", "known_error": "In our tests on 21 metals, its reflectance near 633 nm missed the measured one by 4 percentage points in the median, but by 19 to 28 in copper, TiN and AuAl₂, and in an earlier test by 38 in VN."}, "notes": ["The spectrum is that of independent particles, without local fields or spin–orbit coupling. The free electrons' damping isn't calculated, but taken as 0.1 eV. The transitions between bands are smeared by 0.1 eV, and their lifetimes, which would smooth peaks and dips, are left out.", "A reflectance is a flat surface's at normal incidence, and the colour is that of its mirror reflection in daylight. They and ε are means over polarisations. The film is free-standing and has that mean ε, and the sunlight is AM1.5G. The sphere is far smaller than the wavelength, and a value for a range is a mean over photon energy.", "The lowest plasmon is taken as the first energy at which ε₁ rises through zero with an ε₂ under 2, or under 5 if that zero is sharp. The strongest peak of energy loss can lie far higher. Over 8 eV ε₁ often grazes zero, so the plasmon can be many eV wide, and another zero could have counted. Its energy hasn't been tested against measurement.", "The remaining notes are on the crystal's structure and ground state.", "r²SCAN puts grey tin, the reference for Sn, about 0.1 eV per atom too far below white tin, the metal (against the real difference in Mehl et al., arXiv:2010.07168). So a metal's formation energy can be about 0.1 eV too high for each Sn atom, as our fit to measured intermetallics also finds, with a wide scatter. That changes its energy above the hull only where elemental Sn is a competing phase."], "caution": "The crystal's structure or ground state is in some doubt; see the notes after the results.", "values": {"unscreened_plasma_energy_of_free_electrons_eV": 6.19, "least_unscreened_plasma_energy_over_polarisations_eV": 5.26, "polarisation_of_plasmon_and_onset": "in the direction in which the crystal conducts best", "lowest_plasmon_eV": 11.28, "interband_onset_eV": null, "reflectance_percent": {"450 nm": 84, "550 nm": 84, "633 nm": 85, "650 nm": 85}, "permittivity_at_633_nm": {"ε1": -35, "ε2": 21}, "interband_ε2": {"0.5 eV": 180, "0.75 eV": 122, "1 eV": 90, "1.25 eV": 59, "1.5 eV": 38, "2 eV": 20, "3 eV": 7.1, "5 eV": 1.8}, "plasmonic_quality_−ε1/ε2_at_633_nm": 1.6, "colour_CIELAB": {"L*": 94, "a*": 0, "b*": 0, "C*": 0}, "sunlight_absorbed_by_an_opaque_piece_percent": 15, "daylight_through_a_10_nm_film_percent": 14, "width_of_hyperbolic_range_eV": 0.0, "absorption_of_a_small_sphere_in_water_um2_per_um3": {"400 to 700 nm": 5.9, "700 to 1350 nm": 1.3}, "mean_interband_ε2_from_800_to_2500_nm": 91}, "structure": {"cell": {"a": 17.433, "b": 6.166, "c": 6.499, "beta": 118.61}, "sites": [["In", "4i", 0.1951, 0, 0.0147], ["In", "4i", 0.4169, 0, 1.0497], ["In", "8j", 0.0921, 0.249, 0.5176], ["Sn", "4i", 0.2648, 0, 0.5542], ["Bi", "2a", 0, 0, 0]], "relaxed_in": "r²SCAN", "starting_structure": "a calculated one from the Alexandria database"}, "ground_state": {"method": "r²SCAN", "program": "dft", "energy_above_hull_meV_per_atom": 95, "magnetic_order": "none"}, "notes_on_the_results": {"notes": ["The free electrons' plasma energy is 6.19 eV (6.6 along b, 6.6 nearly perpendicular to the ab plane and 5.3 at 3° from a). The plasmon is given for light polarised in the direction in which the crystal conducts best. With the transitions between bands, the lowest plasmon lies at 11.28 eV, where that polarisation's ε₁ rises through zero and ε₂, with the free electrons' part, is 0.20.", "For light polarised in the direction in which the crystal conducts best, the ε₂ of the transitions between bands is already over 1 at 0.3 eV, the lowest energy that is looked at, so no onset is given. A clear window, in which it stays under 1 just above the plasmon, is looked for only where the plasmon lies under 5 eV.", "At 633 nm, depending on the polarisation, the reflectance runs from 83 to 86%, a contrast of 4 points by the unrounded values.", "The absorption of a small sphere of it in water has no strong, clear peak between 0.5 and 5 eV, but rises to 106 μm² per μm³ by 5 eV. The sphere's plasmon needs ε₁ near −3.5 and a small ε₂.", "The remaining notes are on the crystal's structure and ground state.", "The crystal's relaxation moved far from the starting structure."]}, "run_times": {"this_property": ["r²SCAN single point with independent-particle optics (11 atoms, 200 k-points, 100-point k-mesh for the optics, 162 bands, k·p interpolation between the k-points): 51 s on 16 vCPUs (AMD EPYC)."]}}